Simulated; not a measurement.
{"material": "amorphous HfSiO₄", "defect": "Al in place of Si", "method": "These results are calculated by density functional theory, in the hybrid HSE06 unless a key names another functional. The film is modelled by 6 periodic cells, with no surface, which were chosen from 8 for a low energy, a wide gap and few dangling bonds. First the learned potential PET-MAD-S 1.6 quenched them from the melt at about 70 K/ps, with springs to keep hot anions from pairing. r²SCAN then aged each by keeping whichever of over 100 local disturbances lowered it, and r²SCAN+rVV10 relaxed it to zero stress. Plain r²SCAN then relaxed its atoms once more. Each site is a random Si atom of a cell. The film only relaxes about the defect, and isn't melted or annealed with it, so an impurity that was there during growth may be bonded otherwise. Our plane-wave PAW DFT code relaxed each charge at fixed volume and spin, first in r²SCAN (500 eV) from distorted starts and from the neighbouring charges' structures, and then in HSE06 (450 eV) from the best of those, at Γ. Spin–orbit coupling and zero-point motion are left out. Charged cells have Kumagai and Oba's correction, and vertical levels that of Gake et al., both in our own code, with the film's dielectric constants from perturbation theory in r²SCAN, at Γ in one to three of its cells.", "known_error": "In our tests, mostly on vacancies, H and main-group guests in oxides and nitrides, a site's thermodynamic level in HSE06 moved by 0.05 eV in VASP at the same structures (root mean square), by 0.2 in a cell four times as large, and by 0.2 with 60% more starts, which moved a mean of six sites by 0.1. Most hardly moved, and a few by 1 eV or more. Those starts moved HSE06's vertical levels by 0.4 eV, and formation energies in both HSE06 and r²SCAN by 0.2, apart from two sites in Si₃N₄. Where we compared them, HSE06's gaps of such cells lay from about 1.5 eV under measured ones (SiO₂ and AlN) to about 1 over (Nb₂O₅), so whether a level near an edge is in a real film's gap isn't settled.", "check_against_measurements": "In HSE06, eleven vertical levels in amorphous oxides were 0.9 eV from measured absorption, photoemission and detrapping energies (root mean square), which misses our bar of 0.6, though an absorption also has the attraction that these leave out. The error in a change was 1.2 eV, against 2.1 for predicting none. HSE06's thermodynamic levels in two silicate glasses failed against redox potentials in melts: under 80% of pairs were in order, and changes were worse than predicting none. A melt compensates each charge and these cells don't, and the errors follow the defect's charge, by about 1 eV for each unit.", "definitions": "A level is the Fermi level at which two relaxed charges are equal in energy, whatever barrier lies between them. A vertical level keeps the atoms of its first charge, and has no attraction between electron and hole. Each method's edges are its own highest filled and lowest empty levels of the same cell with nothing added. They can be tail states, and they and the film's own traps can lie on the miscoordinated atoms that a fast quench leaves. U is the level at which a charge gains an electron less that at which it loses one. It is given only at sites where every carrier is on or beside the defect, and the spin on the Al changes in both steps with no bond between anions made or broken, so its mean needn't be the difference of the mean levels. A carrier counts as spread if under about half of it lies in a sphere of 15 atoms' volume. So small a cell can't hold a shallow, hydrogen-like state. A state with no unpaired electron is spin-restricted. Each method has its own state of each charge, which is the lowest that it found, except that one with a spread carrier has to be 0.7 eV lower to count, and one with a carrier trapped elsewhere 0.5 eV. Charges that weren't tried can be lower, as the film itself can trap further carriers. A bond is any contact within 0.45 Å of the covalent radii's sum that no third atom bridges at over 80°. Formation energies have the Fermi level at the method's own valence edge, and exchange atoms with fcc Al and Si. They leave out what the glass itself gained, where undoing the defect shows a gain. If the Al held all the change, its formal valence would be the charge plus 4.", "charges_tried": ["0", "−1"], "sites": 6, "levels": [{"charges": "0/−1", "above_valence_edge_in_hse06_ev": {"mean": 1.18, "standard_deviation": 0.37, "sites": 6}, "below_conduction_edge_in_hse06_ev": {"mean": 4.76, "standard_deviation": 0.34, "sites": 6}, "above_valence_edge_by_site_in_hse06_ev": [0.61, 1.44, 1.24, 1.03, 1.67, 1.11], "above_valence_edge_where_all_carriers_are_on_or_beside_the_defect_in_hse06_ev": {"mean": 1.19, "standard_deviation": 0.47, "sites": 4}, "above_valence_edge_in_r2scan_ev": {"mean": 0.52, "standard_deviation": 0.24, "sites": 6}, "notes_on_hse06": ["At 4 of the 6 sites the spin changes on the atoms beside the Al, and hardly on the Al itself.", "At 2 of the 6 sites a carrier lies mainly on the film's atoms beyond the defect's first neighbours at charge 0, in a trap that the film has anyway or that the defect made."]}], "vertical_levels": [{"from_charge": "0", "to_charge": "−1", "above_valence_edge_in_hse06_ev": {"mean": 3.15, "standard_deviation": 0.53, "sites": 4}, "below_conduction_edge_in_hse06_ev": {"mean": 2.79, "standard_deviation": 0.51, "sites": 4}, "above_valence_edge_by_site_in_hse06_ev": [2.58, 3.18, null, 2.99, 3.84, null], "notes_on_hse06": ["At 2 of the 6 sites there is no value, as a carrier lay away from the defect, the orbital nearest the gap wasn't the defect's, the changed state wasn't found on it, or a calculation failed. The mean leaves such sites out."]}, {"from_charge": "−1", "to_charge": "0", "above_valence_edge_in_hse06_ev": {"mean": 0.04, "standard_deviation": 0.07, "sites": 2}, "below_conduction_edge_in_hse06_ev": {"mean": 5.92, "standard_deviation": 0.01, "sites": 2}, "above_valence_edge_by_site_in_hse06_ev": [null, 0.09, null, null, -0.01, null], "notes_on_hse06": ["At 4 of the 6 sites there is no value, as a carrier lay away from the defect, the orbital nearest the gap wasn't the defect's, the changed state wasn't found on it, or a calculation failed. The mean leaves such sites out.", "At 1 of the 6 sites it lies within the valence band."]}], "states_in_hse06": [{"charge": "0", "sites_by_where_its_carriers_lie": {"on or beside the defect": 4, "some trapped elsewhere in the film": 2}, "sites_where_it_is_the_lowest_of_the_charges_tried_somewhere_in_the_gap": 6, "sites_by_unpaired_electrons": {"1": 6}, "sites_by_element_with_most_spin": {"O": 6}, "the_guests_spin_and_bonds_are_of": "the 4 of these sites with no carrier elsewhere", "spin_on_the_added_Al_where_the_state_has_unpaired_electrons": {"mean": -0.01, "standard_deviation": 0.0, "sites": 4}, "bonds_of_the_added_Al": {"O": {"mean_number": 4.0, "mean_length_angstrom": 1.75}}, "formation_energy_in_r2scan_ev": {"mean": 1.86, "standard_deviation": 0.39, "sites": 6}}, {"charge": "−1", "sites_where_it_is_the_lowest_of_the_charges_tried_somewhere_in_the_gap": 6, "sites_by_unpaired_electrons": {"0": 6}, "bonds_of_the_added_Al": {"O": {"mean_number": 4.0, "mean_length_angstrom": 1.74}}, "formation_energy_in_r2scan_ev": {"mean": 2.39, "standard_deviation": 0.26, "sites": 6}}], "film": {"cells": 6, "atoms_in_a_cell": {"Hf": 18, "O": 72, "Si": 18}, "atoms_of_all_its_cells_by_number_of_bonds_in_r2scan": {"Hf": {"5": 20, "6": 59, "7": 25, "8": 4}, "O": {"2": 219, "3": 196, "4": 17}, "Si": {"4": 107, "5": 1}}, "density_in_r2scan_rvv10_g_per_cm3": 5.42, "static_dielectric_constant_in_r2scan": 9.19, "electronic_dielectric_constant_in_r2scan": 3.09, "gap_in_hse06_ev": 5.94, "gap_in_r2scan_ev": 4.77, "cells_found_to_trap_one_hole_stably_with_nothing_added_in_hse06": "6 of 6", "level_of_that_hole_above_valence_edge_in_hse06_ev": {"mean": 0.82, "standard_deviation": 0.19, "sites": 6}, "cells_found_to_trap_one_electron_stably_with_nothing_added_in_hse06": "6 of 6", "level_of_that_electron_above_valence_edge_in_hse06_ev": {"mean": 5.36, "standard_deviation": 0.13, "sites": 6}}, "run_times": ["a batch of r²SCAN relaxations in our DFT code, 56 runs (108 atoms): 13 to 661 s each on 16 vCPUs (AMD EPYC, Intel Xeon).", "a batch of HSE06 relaxations in our DFT code, 27 runs (108 atoms): 52 to 1,584 s each on 16 vCPUs (AMD EPYC).", "a batch of HSE06 single points in our DFT code, 4 runs (108 atoms): 40 to 210 s each on 16 vCPUs (AMD EPYC)."]}